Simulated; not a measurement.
{"formula": "TlCoHfS3", "space_group": "P2_1/m", "property": "magnetic ground state among collinear orders", "method": {"name": "r²SCAN", "program": "dft", "known_error": "On insulators without a U in our tests, it told rightly whether a magnet has a net moment or is an antiferromagnet in 124 of 135, missed measured ordered moments by 0.4 μB on average, and gave an order to 9 of 22 that really have none. Its competing phases and elements may have used any of our builds. Put on one zero, their energies agreed within 0.13 meV per atom in nine of ten, but about one magnetic run in fifty ended in another state."}, "notes": ["The moments are spins alone, and a site's is that within a sphere whose radius is about 0.4 of its atom's shortest bond.", "The values with spin–orbit coupling rest on a further run, with no atom moved and the spins started along c. All the others leave it out.", "r²SCAN's large moments can open a gap in a chalcogenide or pnictide of Fe, Co or Ni that is really a metal, as FeSe is, though a real gap may also be over twice as wide.", "r²SCAN puts the magnetic metals Cr, Fe and Co too low in energy beside many of their compounds, so this crystal's energy above the hull may be too high."], "caution": "Some of these results are doubtful; see the notes after them.", "structure": {"cell": {"a": 8.492, "b": 3.664, "c": 9.295, "beta": 112.36}, "sites": [["Tl", "2e", 0.2329, 0.25, 0.2512], ["Co", "2e", 0.0768, 0.25, 0.6078], ["Hf", "2e", 0.6905, 0.25, 0.1632], ["S", "2e", 0.1146, 0.25, 0.8646], ["S", "2e", 0.5325, 0.25, 0.8581], ["S", "2e", 0.7861, 0.25, 0.4511]], "relaxed_in": "r²SCAN", "starting_structure": "a calculated one from the Alexandria database"}, "values": {"magnetic_order": "antiferromagnetic", "kind_of_order_is_decided_in_this_method": true, "net_moment_μB_per_formula_unit": 0.0, "site_moments_μB": {"Co": [1.72, -1.72], "Hf": [0.03, -0.03]}, "with_spin_orbit": {"sizes_of_spin_moments_μB": {"Co": 1.72}}, "without_it_on_the_same_k_points": {"sizes_of_spin_moments_μB": {"Co": 1.72}}, "list_of_orders": [{"order": "spins opposed in none of the Co–Co pairs at 2.59 Å, all at 8.22 Å and none at 8.24 Å", "energy_meV_per_magnetic_atom": -0.1}, {"order": "parallel spins", "energy_meV_per_magnetic_atom": 0}, {"order": "the ground state's order (spins opposed in all of the Co–Co pairs at 2.59 Å, none at 8.22 Å and all at 8.24 Å)", "energy_meV_per_magnetic_atom": 3.5}, {"order": "spins opposed in all of the Co–Co pairs at 2.59 Å, none at 8.22 Å and none at 8.24 Å", "energy_meV_per_magnetic_atom": 3.6}]}, "ground_state": {"method": "r²SCAN", "program": "dft", "energy_above_hull_meV_per_atom": 4}, "notes_on_the_results": {"notes": ["By their coarse meshes of k-points, the list's energies can be several meV off.", "Spins are opposed in all of the Co–Co pairs at 2.66 Å and in none at 3.66 Å. The spins form (101) layers 1.8 to 3.1 Å apart, two up and two down.", "This is the lowest state found from ten collinear starts. The list's distances and energies, per Co, are from rougher runs with fewer k-points, on the structure relaxed from parallel spins. With the two compared states relaxed and with the full k-points, this state lies 30 meV per Co below parallel spins. The order that is lowest in the list has no final run to set against this one, so the pattern of the opposed spins is in doubt. The list leaves out further states, from +3.7 up. In the list, the states at −0.1 and 0 are metals.", "This order ends lower than in the list, after a relaxation that strains the crystal by up to 1.4% and shifts atoms by up to 0.10 Å."]}}